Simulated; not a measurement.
{"material": "amorphous W₅₅Mo₄₅", "family": "amorphous metals", "design": {"base": "W", "second": "Mo", "second_percent": 45, "third": null, "third_percent": 0, "fourth": null, "fourth_percent": 0}, "nominal_atomic_percent": {"Mo": 45.0, "W": 55.0}, "method": "One cell of this glass, which learned potentials quenched from the melt and DFT then relaxed. One cell's values scatter about the glass's. So fast a quench leaves more disorder than a real glass has, and the composition may really crystallise or unmix. VASP then calculated the cells in r²SCAN at one k-point, without spin. A cell counts as relaxed if no force is over 0.15 eV/Å. For the moduli, our DFT code relaxed the atoms of this cell further, to a tolerance of 0.01 eV/Å, in r²SCAN at one k-point, at VASP's volume and with spin treated as in VASP. Atoms moved by up to 0.64 Å, so the moduli are of a slightly different structure from the other values'. Our DFT code then relaxed the atoms again under each of six strains, at ±1%. A cell gives no moduli if an atom then moves by over 0.15 Å. One k-point is coarse for a metal, so a finer mesh could move the moduli either way. The moduli are Voigt's averages, an upper bound. Neighbours are counted within the mean of their solid-angle shells, and their means are over the atoms. The mean bond length averages each kind of bond's median. The formation energy is from the elements' crystals and molecules, whose runs had their own cutoff and k-meshes, with no correction.", "check_against_measurements": {"summary": "Against measurements on amorphous metals, this method's mean error, and its root-mean-square error in a change, were: density 3% high and 9% (31 cases); Young's modulus 9% low and 17% (58 cases, and 2 with no value). Over amorphous materials of all sorts, they were 1% high and 2% for 50 bond lengths, and 1% high and 13% for 53 coordination numbers. No formation energy or thermal conductivity was compared. Magnetisations were compared almost only for alloys rich in Fe, Co and Ni. The spins start parallel, so a dilute alloy can keep a moment here and really be no ferromagnet, as Co₄₅Y₅₅ did, with 0.12 T. Moduli for which DFT relaxed the atoms under strain, as here, weren't compared with measurements. In those that were, a learned potential proposed how the atoms shift, which relaxes them less fully, and so gives stiffer values. So this record's method is probably further below measured moduli, on average, than that comparison shows.", "properties": {"density": {"bar": "missed, with an error in a change of 9%, against a bar of 5.5% and 80% for predicting no change", "least_change_taken_as_resolved": "10%"}, "Young's modulus": {"bar": "unchecked", "least_change_taken_as_resolved": "22%"}}}, "atoms_in_the_cell": {"Mo": 45, "W": 55}, "density_g_per_cm3": 14.672, "youngs_modulus_gpa": 204.078, "mean_coordination": 12.96, "mean_bond_length_angstrom": 2.887, "formation_energy_ev_per_atom": 0.356, "bulk_modulus_gpa": 265.606, "shear_modulus_gpa": 74.376, "failures": [], "structure_from_the_learned_potential": {"cubic_cell_side_angstrom": 11.775, "positions_angstrom": {"Mo": [[2.805, 6.171, 10.562], [11.077, 9.035, 7.052], [7.765, 3.155, 3.745], [4.35, 0.794, 2.811], [3.672, 10.223, 1.351], [7.12, 5.358, 4.999], [8.979, 0.865, 2.383], [3.583, 3.407, 2.278], [5.14, 5.484, 9.181], [6.78, 2.565, 6.277], [4.263, 8.761, 5.762], [0.125, 2.668, 5.339], [6.071, 9.371, 8.211], [7.808, 11.412, 9.397], [9.49, 10.681, 4.987], [11.308, 7.323, 2.176], [6.505, 7.509, 3.531], [11.661, 0.451, 3.371], [4.976, 0.251, 5.39], [10.269, 9.98, 2.423], [6.263, 11.748, 1.314], [5.52, 0.411, 8.04], [4.274, 2.701, 7.063], [7.812, 10.028, 2.892], [11.011, 2.276, 7.944], [4.819, 5.342, 6.269], [7.488, 4.236, 10.715], [0.119, 6.141, 11.07], [6.508, 5.169, 2.016], [1.865, 8.131, 0.388], [9.452, 1.429, 5.458], [1.186, 8.813, 9.669], [1.917, 0.899, 1.609], [5.917, 2.43, 9.766], [5.479, 11.054, 10.679], [0.786, 4.217, 9.359], [0.052, 9.168, 4.461], [3.579, 10.056, 8.624], [6.184, 6.703, 11.629], [5.038, 9.9, 3.392], [10.26, 10.033, 9.648], [2.35, 8.12, 3.383], [3.425, 0.859, 9.228], [7.831, 8.841, 10.533], [4.626, 4.414, 0.068]], "W": [[8.482, 7.913, 1.587], [4.226, 7.285, 1.524], [9.494, 6.477, 6.706], [6.176, 9.148, 0.915], [1.134, 1.639, 10.414], [6.797, 9.618, 5.309], [2.432, 10.818, 11.043], [1.777, 9.165, 6.61], [5.182, 3.137, 4.265], [0.666, 6.783, 8.24], [7.559, 6.757, 9.173], [1.039, 3.179, 2.889], [9.868, 4.954, 8.834], [2.509, 4.205, 4.967], [8.456, 2.258, 8.479], [1.009, 9.974, 1.944], [4.392, 8.495, 10.587], [10.278, 0.805, 10.148], [1.75, 2.353, 7.437], [2.723, 4.999, 7.734], [8.088, 1.588, 11.413], [9.218, 8.026, 4.555], [0.818, 11.379, 8.625], [0.152, 4.797, 6.731], [11.66, 5.694, 4.253], [9.404, 3.965, 6.017], [2.006, 5.751, 1.885], [3.555, 7.508, 8.062], [6.241, 2.539, 1.421], [2.118, 6.686, 5.625], [2.945, 11.71, 6.746], [1.653, 3.656, 0.21], [10.126, 7.554, 9.308], [6.979, 0.574, 3.974], [3.333, 3.4, 9.779], [8.524, 9.111, 7.466], [9.976, 11.569, 7.601], [7.51, 11.708, 6.705], [11.676, 11.143, 11.759], [7.235, 4.632, 7.78], [3.92, 1.478, 0.053], [10.279, 3.12, 3.425], [11.056, 1.856, 0.981], [9.081, 5.698, 3.153], [2.563, 1.623, 4.592], [10.439, 3.424, 10.785], [9.172, 6.09, 11.629], [2.467, 10.771, 4.17], [11.192, 4.752, 1.463], [4.368, 5.995, 3.829], [6.629, 7.263, 6.663], [10.675, 8.611, 0.019], [0.335, 11.716, 5.939], [8.681, 10.758, 0.273], [8.766, 3.618, 1.261]]}}, "structure_relaxed_by_dft": {"cubic_cell_side_angstrom": 11.776, "positions_angstrom": {"Mo": [[2.668, 6.134, 10.492], [11.023, 9.034, 6.994], [7.759, 3.161, 3.752], [4.387, 0.771, 2.795], [3.668, 10.222, 1.336], [7.101, 5.376, 5.008], [9.01, 0.886, 2.376], [3.571, 3.424, 2.229], [5.16, 5.386, 9.291], [6.791, 2.592, 6.242], [4.247, 8.76, 5.767], [0.102, 2.639, 5.351], [6.096, 9.432, 8.169], [7.731, 11.477, 9.641], [9.444, 10.675, 4.999], [11.315, 7.347, 2.188], [6.493, 7.528, 3.528], [11.652, 0.47, 3.382], [5.027, 0.241, 5.374], [10.289, 9.995, 2.408], [6.294, 0.017, 1.115], [5.57, 0.535, 8.09], [4.242, 2.619, 6.979], [7.792, 10.036, 2.848], [10.988, 2.251, 7.967], [4.846, 5.347, 6.253], [7.508, 4.244, 10.66], [0.137, 6.134, 10.987], [6.433, 5.199, 2.13], [1.849, 8.088, 0.379], [9.433, 1.403, 5.499], [1.18, 8.822, 9.62], [1.88, 0.928, 1.633], [5.886, 2.258, 10.175], [5.221, 10.924, 10.64], [0.778, 4.178, 9.283], [0.064, 9.158, 4.422], [3.592, 9.999, 8.618], [6.509, 6.622, 11.766], [5.035, 9.908, 3.332], [10.308, 10.047, 9.676], [2.344, 8.133, 3.362], [3.415, 0.808, 9.23], [7.866, 8.865, 10.525], [4.538, 4.505, 0.07]], "W": [[8.538, 7.865, 1.567], [4.254, 7.273, 1.464], [9.435, 6.477, 6.671], [6.201, 9.173, 0.874], [1.16, 1.599, 10.407], [6.788, 9.651, 5.3], [2.364, 10.789, 11.052], [1.759, 9.171, 6.597], [5.146, 3.122, 4.237], [0.73, 6.814, 8.161], [7.46, 6.802, 9.146], [1.061, 3.219, 2.909], [9.811, 4.948, 8.799], [2.504, 4.153, 5.01], [8.414, 2.241, 8.536], [1.045, 9.985, 1.951], [4.34, 8.364, 10.641], [10.308, 0.819, 10.17], [1.744, 2.317, 7.474], [2.801, 4.946, 7.729], [8.184, 1.665, 11.526], [9.206, 8.062, 4.543], [0.836, 11.377, 8.57], [0.164, 4.797, 6.73], [11.653, 5.868, 4.343], [9.365, 3.925, 6.058], [1.97, 5.793, 1.818], [3.623, 7.466, 8.054], [6.247, 2.594, 1.461], [2.179, 6.678, 5.606], [2.981, 11.673, 6.721], [1.615, 3.656, 0.142], [10.118, 7.558, 9.249], [6.986, 0.577, 3.888], [3.388, 3.36, 9.767], [8.518, 9.154, 7.479], [9.95, 11.557, 7.635], [7.502, 11.73, 6.738], [11.635, 11.188, 0.054], [7.198, 4.631, 7.779], [3.878, 1.47, 0.105], [10.263, 3.127, 3.42], [11.085, 1.939, 1.007], [9.13, 5.739, 3.274], [2.529, 1.589, 4.588], [10.441, 3.431, 10.777], [9.294, 6.119, 11.513], [2.474, 10.764, 4.141], [11.205, 4.786, 1.488], [4.349, 5.999, 3.783], [6.662, 7.302, 6.623], [10.74, 8.559, 0.006], [0.342, 11.695, 5.923], [8.784, 10.7, 0.306], [8.724, 3.75, 1.271]]}}, "run_times": ["tight r²SCAN relaxation in our DFT code, 4 runs (100 atoms): 36 to 154 s each on 16 vCPUs (AMD EPYC, Intel Xeon).", "r²SCAN relaxations in our DFT code at a strain of each sign, 14 runs (100 atoms): 70 to 149 s each on 16 vCPUs (AMD EPYC, Intel Xeon)."]}